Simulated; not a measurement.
{"formula": "C10H16Br2N2Ni", "space_group": "P-1", "property": "magnetic ground state among collinear orders", "method": {"name": "r²SCAN+rVV10", "program": "dft", "known_error": "On insulators without a U in our tests, it told rightly whether a magnet has a net moment or is an antiferromagnet in 124 of 135, missed measured ordered moments by 0.4 μB on average, and gave an order to 9 of 22 that really have none. Its competing phases and elements may have used any of our builds. Put on one zero, their energies agreed within 0.13 meV per atom in nine of ten, but about one magnetic run in fifty ended in another state."}, "notes": ["The moments are spins alone, and a site's is that within a sphere whose radius is about 0.4 of its atom's shortest bond.", "A label such as N2 counts that element's sites, in the structure's order.", "Without a U, the gap in r²SCAN+rVV10 of a compound with moments on an open d shell can be several times too narrow."], "caution": "Some of these results are doubtful; see the notes after them.", "values": {"magnetic_order": "antiferromagnetic", "kind_of_order_is_decided_in_this_method": true, "net_moment_μB_per_formula_unit": 0.0, "site_moments_μB": {"N2": [0.05, -0.05], "Ni": [1.5, -1.5], "Br1": [0.06, -0.06]}, "list_of_orders": [{"order": "spins opposed in all of the Ni–Ni pairs at 3.81 Å, all at 6.68 Å, none at 7.78 Å and all at 7.84 Å", "energy_meV_per_magnetic_atom": -2.2}, {"order": "spins opposed in all of the Ni–Ni pairs at 3.81 Å, all at 6.68 Å, all at 7.78 Å and all at 7.84 Å", "energy_meV_per_magnetic_atom": -2.1}, {"order": "the ground state's order (spins opposed in all of the Ni–Ni pairs at 3.81 Å, all at 6.68 Å, all at 7.78 Å and none at 7.84 Å)", "energy_meV_per_magnetic_atom": -2.1}, {"order": "spins opposed in all of the Ni–Ni pairs at 3.81 Å, all at 6.68 Å, none at 7.78 Å and none at 7.84 Å", "energy_meV_per_magnetic_atom": -2.1}, {"order": "parallel spins", "energy_meV_per_magnetic_atom": 0}]}, "structure": {"cell": {"a": 7.84, "b": 8.446, "c": 10.318, "alpha": 75.7, "beta": 90.07, "gamma": 71.97}, "sites": [["N", "2i", 0.1995, 0.0401, 0.1901], ["N", "2i", 0.1953, 0.7009, 0.3822], ["H", "2i", -0.0063, 0.5385, 0.8152], ["H", "2i", 0.0477, 0.6473, 0.9278], ["H", "2i", 0.0729, 0.7162, 0.7547], ["H", "2i", 0.0536, 0.6692, 0.5488], ["H", "2i", 0.1321, 0.0537, 0.1007], ["H", "2i", 0.2108, 0.3518, 0.6308], ["H", "2i", 0.2631, 0.2005, 0.2923], ["H", "2i", 0.2726, 0.2846, -0.0127], ["H", "2i", 0.2596, 0.7663, 0.1027], ["H", "2i", 0.3038, 0.4172, 0.088], ["H", "2i", 0.4614, 0.21, 0.108], ["H", "2i", 0.4573, 0.9003, 0.2852], ["H", "2i", 0.4498, 0.9596, 0.1091], ["H", "2i", 0.4518, 0.2147, 0.4954], ["H", "2i", 0.4905, 0.6678, 0.1519], ["H", "2i", 0.4757, 0.6026, 0.7092], ["Ni", "2i", 0.0476, 0.9481, 0.3308], ["C", "2i", 0.0114, 0.3351, 0.1729], ["C", "2i", 0.1589, 0.6023, 0.4952], ["C", "2i", 0.2046, 0.2146, 0.1923], ["C", "2i", 0.2465, 0.4273, 0.54], ["C", "2i", 0.3185, 0.2844, 0.0875], ["C", "2i", 0.3242, 0.6292, 0.309], ["C", "2i", 0.3638, 0.7406, 0.1834], ["C", "2i", 0.3784, 0.9133, 0.1935], ["C", "2i", 0.3794, 0.3515, 0.4649], ["C", "2i", 0.4189, 0.4533, 0.3496], ["Br", "2i", 0.1479, 0.0821, 0.8461], ["Br", "2i", 0.2115, -0.002, 0.5283]], "relaxed_in": "r²SCAN+rVV10", "starting_structure": "a measured one from the Crystallography Open Database"}, "ground_state": {"method": "r²SCAN+rVV10", "program": "dft", "energy_above_hull_meV_per_atom": 133}, "notes_on_the_results": {"notes": ["By their coarse meshes of k-points, the list's energies can be several meV off.", "Some of its opposed spins lie within one molecule or ion, so they may only be paired there, with no long-range order.", "Its volume ends 6% smaller than in the measured structure from which it began. The calculation leaves out thermal and zero-point expansion.", "Spins are opposed in all of the Ni–Ni pairs at 3.82 Å. The spins form alternating (001) layers, 3.4 to 6.6 Å apart.", "This is the lowest state found from 17 collinear starts. The list's distances and energies, per Ni, are from rougher runs with fewer k-points, on the structure relaxed from parallel spins. With the two compared states relaxed and with the full k-points, this state lies 2.2 meV per Ni below parallel spins. The order that is lowest in the list has no final run to set against this one, so the pattern of the opposed spins is in doubt. The list leaves out further states, from −1.9 up."]}}